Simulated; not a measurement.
{"material": "TiSb₂ on Si(001)", "family": "metallic compounds on silicon and germanium", "design": {"semiconductor": "Si", "face": "(001)", "contact": "TiSb2"}, "name": "TiSb₂ on Si(001)", "semiconductor": "Si", "semiconductor_face": "(001)", "contact": "TiSb2", "contact_structure": "relaxed from COD 8100156", "contact_space_group": "I4/mcm", "spin": "none, so any magnetic order is left out", "terminating_element": null, "segregated_element": null, "method": "Periodic cells of alternating semiconductor and contact, each with two interfaces and its own orientation of the contact, which takes the strain. The learned potential PET-MAD chose each cell's endings and arrangement. Our DFT code then relaxed all but the semiconductor's middle in r²SCAN (PAW, 480 eV). A barrier joins r²SCAN's Fermi level to the bulk's HSE06 band edges through the electrostatic potential in that middle, with spin–orbit coupling in the valence edge. It and the interface energy are means of the cell's two interfaces. The interface energy is against the bulk semiconductor and the strained contact, whose strain energy is the learned potential's, at the chemical potentials given, which are in the middle of any range that is left free, and against the pure element for any added atoms. That with no reservoir has each cell at the potentials that favour it least, of those that the two crystals allow. A relaxation has settled once its forces are under 0.12 eV/Å and the next step promises under 0.03 eV, or once they are under 0.35 eV/Å and two steps have gained under 0.03 eV.", "check_against_measurements": {"summary": "This method failed its comparison with measurements on such contacts. Against published barriers of 12 compound contacts on Si and Ge, half of them sputtered nitrides and most with one reading, it was 0.30 eV off (root mean square). The difference between two contacts was 0.36 eV off, which is worse than the 0.26 eV of predicting none, and had the right sign in only 7 of 18 pairs that differ by 0.2 eV or more. Three of the nitrides, including the worst miss, had an amorphous layer at the interface, which the calculation lacks, but it fails without them too. SiGe and interface energies are unchecked. So these values are this method's, and aren't known to be a real contact's.", "properties": {}}, "notes": ["every interface is clean and at 0 K; the search lets the outer 3 to 4 Å of each crystal mix, which for a reactive metal can take up most or all of the contact, as that may be only 11 Å thick", "the search is short and can miss the lowest arrangement, and the barriers have no image lowering or band bending", "the k-mesh is shifted to leave out the zone's centre, so states at a band's very edge aren't sampled; a negative barrier means that the Fermi level lies in the band, and its size is rough", "VASP supplied the band edges' small steps from the k-mesh to the true extrema, and the spin–orbit shift"], "electron_barrier_eV": 0.47, "hole_barrier_eV": 0.65, "hse06_band_gap_eV": 1.12, "interface_energy_J_per_m2": 1.08, "interface_energy_with_no_reservoir_J_per_m2": 1.21, "values_are": "means over the cells", "cells_without_a_result": 0, "barrier_standard_error_eV": 0.08, "barrier_standard_error_is": "from the 0.14 eV by which such a contact's cells usually scatter", "chemical_potentials_against_the_elements_eV": {"Si": 0.0, "Ti": -0.63, "Sb": -0.32}, "cells": [{"contact_face": "(101)", "contact_strains_percent": [3.6, -3.7], "area_angstrom2": 88.8, "formula": "Sb34Si107Ti21", "electron_barrier_eV": 0.45, "hole_barrier_eV": 0.67, "interface_energy_J_per_m2": 1.05, "k_mesh": [6, 2, 1], "largest_force_eV_per_angstrom": 0.114, "relaxation_settled": true, "thickest_mixed_layer_angstrom": 0.2, "contact_atoms": 55, "contact_atoms_over_3.6_angstrom_from_the_semiconductors": 35, "structure_from_the_learned_potential": {"lattice_angstrom": [[3.846, 3.846, 0.0], [-11.539, 11.539, 0.0], [3.789, -1.902, 37.896]], "species": ["Sb", "Sb", "Sb", "Ti", "Ti", "Ti", "Sb", "Sb", "Sb", "Ti", "Sb", "Sb", "Ti", "Ti", "Sb", "Sb", "Sb", "Ti", "Si", "Si", "Si", "Ti", "Si", "Si", "Si", "Si", "Si", "Si", "Si", "Si", "Si", "Si", "Si", "Si", "Si", "Si", "Si", "Si", "Si", "Si", "Si", "Si", "Si", "Si", "Si", "Si", "Si", "Si", "Si", "Si", "Si", "Si", "Si", "Si", "Si", "Si", "Si", "Si", "Si", "Si", "Si", "Si", "Si", "Si", "Si", "Si", "Si", "Si", "Si", "Si", "Si", "Si", "Si", "Si", "Si", "Si", "Si", "Si", "Si", "Si", "Si", "Si", "Si", "Si", "Si", "Si", "Si", "Si", "Si", "Si", "Si", "Si", "Si", "Si", "Si", "Si", "Si", "Si", "Si", "Si", "Si", "Si", "Si", "Si", "Si", "Si", "Si", "Si", "Si", "Si", "Si", "Si", "Si", "Si", "Si", "Si", "Si", "Si", "Si", "Si", "Si", "Si", "Si", "Si", "Si", "Si", "Sb", "Sb", "Sb", "Ti", "Ti", "Ti", "Sb", "Sb", "Ti", "Sb", "Sb", "Sb", "Ti", "Ti", "Ti", "Sb", "Sb", "Sb", "Sb", "Sb", "Sb", "Ti", "Ti", "Ti", "Sb", "Sb", "Sb", "Sb", "Sb", "Sb", "Ti", "Ti", "Ti", "Sb", "Sb", "Sb"], "cartesian_positions_angstrom": [[-2.078, 2.246, -16.464], [-4.531, 7.474, -16.41], [-7.112, 12.726, -16.11], [-3.851, 4.557, -15.954], [2.449, 3.312, -15.877], [-6.557, 9.672, -15.851], [-4.003, 10.928, -15.541], [-10.497, 12.451, -15.31], [-1.305, 5.842, -15.276], [-0.583, 3.131, -14.302], [-2.265, 9.036, -14.238], [-8.657, 10.382, -14.049], [-3.779, 6.693, -13.826], [-6.03, 11.58, -13.654], [1.969, 4.371, -13.309], [-2.991, 4.08, -13.241], [-5.737, 8.704, -13.16], [-9.32, 12.92, -12.727], [-3.982, 11.592, -11.799], [-0.152, 3.78, -11.79], [-11.398, 11.556, -11.677], [-5.819, 13.523, -11.603], [-7.576, 11.531, -11.519], [-3.091, 7.673, -11.525], [-0.672, 7.657, -11.225], [-3.713, 9.674, -10.36], [-0.001, 1.919, -10.293], [-0.083, 5.632, -10.237], [-7.607, 9.551, -10.17], [-7.796, 13.52, -10.135], [-3.849, 5.809, -10.144], [1.892, 5.75, -8.922], [-5.636, 9.6, -8.917], [-9.596, 9.632, -8.823], [-5.773, 5.876, -8.819], [1.843, 1.944, -8.811], [-1.936, 5.683, -8.798], [-1.918, 7.704, -7.528], [-5.754, 11.518, -7.52], [1.916, 3.876, -7.486], [-9.613, 11.549, -7.471], [-1.951, 3.778, -7.464], [-5.744, 7.747, -7.449], [-7.688, 7.706, -6.125], [-7.674, 11.535, -6.132], [-3.87, 3.838, -6.12], [-3.817, 7.698, -6.118], [-11.544, 11.541, -6.121], [-0.013, 3.84, -6.123], [-7.693, 9.616, -4.76], [-7.693, 13.462, -4.76], [-3.846, 5.77, -4.76], [-3.846, 9.616, -4.76], [0.0, 1.923, -4.76], [0.0, 5.77, -4.76], [-5.77, 5.77, -3.4], [-5.77, 9.616, -3.4], [-1.923, 1.923, -3.4], [-1.923, 5.77, -3.4], [-9.616, 9.616, -3.4], [-9.616, 13.462, -3.4], [-5.77, 7.693, -2.04], [-5.77, 11.539, -2.04], [-1.923, 3.846, -2.04], [-1.923, 7.693, -2.04], [-9.616, 11.539, -2.04], [1.923, 3.846, -2.04], [-3.846, 3.846, -0.68], [-3.846, 7.693, -0.68], [-11.539, 11.539, -0.68], [0.0, 3.846, -0.68], [-7.693, 7.693, -0.68], [-7.693, 11.539, -0.68], [-3.846, 5.77, 0.68], [-3.846, 9.616, 0.68], [0.0, 1.923, 0.68], [0.0, 5.77, 0.68], [-7.693, 9.616, 0.68], [-7.693, 13.462, 0.68], [-1.923, 1.923, 2.04], [-1.923, 5.77, 2.04], [-9.616, 9.616, 2.04], [-9.616, 13.462, 2.04], [-5.77, 5.77, 2.04], [-5.77, 9.616, 2.04], [-1.923, 3.846, 3.4], [-1.923, 7.693, 3.4], [-9.616, 11.539, 3.4], [1.923, 3.846, 3.4], [-5.77, 7.693, 3.4], [-5.77, 11.539, 3.4], [-11.539, 11.539, 4.76], [0.0, 3.846, 4.76], [-7.693, 7.693, 4.76], [-7.693, 11.539, 4.76], [-3.846, 3.846, 4.76], [-3.846, 7.693, 4.76], [-0.032, 1.917, 6.125], [-0.026, 5.777, 6.16], [-7.677, 9.615, 6.1], [-7.695, 13.476, 6.108], [-3.81, 5.769, 6.135], [-3.846, 9.601, 6.113], [-1.905, 9.59, 7.437], [-9.601, 9.626, 7.437], [1.908, 1.935, 7.449], [-5.769, 9.577, 7.477], [1.899, 5.783, 7.525], [-1.93, 5.782, 7.598], [-5.754, 11.542, 8.772], [-5.801, 7.612, 8.813], [-9.558, 11.55, 8.79], [1.835, 3.828, 8.851], [-1.92, 7.78, 8.932], [-1.916, 3.821, 8.978], [-7.692, 15.283, 10.017], [-3.886, 11.47, 10.182], [-3.927, 7.812, 10.199], [-7.625, 11.542, 10.169], [-3.841, 3.947, 10.353], [-0.01, 3.881, 10.391], [-7.134, 9.555, 11.417], [-0.075, 1.745, 11.378], [-7.251, 13.516, 11.449], [-4.701, 9.618, 11.525], [-3.545, 5.952, 11.552], [-0.792, 6.131, 12.287], [-9.413, 13.087, 12.764], [-1.848, 9.535, 12.993], [-3.878, 11.435, 13.068], [-9.043, 10.256, 13.13], [0.064, 3.607, 13.161], [-6.534, 11.591, 13.613], [2.452, 4.99, 13.593], [-3.071, 7.0, 13.946], [-2.286, 4.42, 14.742], [-4.67, 9.327, 14.883], [-7.293, 14.701, 14.975], [0.21, 5.745, 15.222], [-8.648, 12.141, 15.407], [-6.027, 6.947, 15.446], [-8.0, 9.1, 15.612], [0.886, 2.808, 15.801], [-1.546, 7.993, 15.97], [-1.328, 1.613, 17.088], [-6.379, 11.866, 17.131], [-3.822, 6.765, 17.101], [-3.238, 3.77, 17.603], [-8.402, 14.06, 17.577], [-5.832, 8.977, 17.625], [-0.774, 5.098, 17.916], [-9.742, 11.502, 17.988], [-3.337, 10.275, 18.054], [0.954, 3.245, 19.331], [-8.022, 9.66, 19.377], [-1.609, 8.42, 19.438], [-2.955, 5.861, 19.747], [-0.432, 0.725, 19.714], [-5.528, 10.983, 19.826], [-2.36, 2.906, 20.208], [-7.539, 13.133, 20.349], [-4.992, 8.073, 20.271]]}, "structure_relaxed_in_r2scan": {"lattice_angstrom": [[3.846, 3.846, 0.0], [-11.539, 11.539, 0.0], [3.762, -2.047, 37.864]], "species": ["Sb", "Sb", "Sb", "Ti", "Ti", "Ti", "Sb", "Sb", "Sb", "Ti", "Sb", "Sb", "Ti", "Ti", "Sb", "Sb", "Sb", "Ti", "Si", "Si", "Si", "Ti", "Si", "Si", "Si", "Si", "Si", "Si", "Si", "Si", "Si", "Si", "Si", "Si", "Si", "Si", "Si", "Si", "Si", "Si", "Si", "Si", "Si", "Si", "Si", "Si", "Si", "Si", "Si", "Si", "Si", "Si", "Si", "Si", "Si", "Si", "Si", "Si", "Si", "Si", "Si", "Si", "Si", "Si", "Si", "Si", "Si", "Si", "Si", "Si", "Si", "Si", "Si", "Si", "Si", "Si", "Si", "Si", "Si", "Si", "Si", "Si", "Si", "Si", "Si", "Si", "Si", "Si", "Si", "Si", "Si", "Si", "Si", "Si", "Si", "Si", "Si", "Si", "Si", "Si", "Si", "Si", "Si", "Si", "Si", "Si", "Si", "Si", "Si", "Si", "Si", "Si", "Si", "Si", "Si", "Si", "Si", "Si", "Si", "Si", "Si", "Si", "Si", "Si", "Si", "Si", "Sb", "Sb", "Sb", "Ti", "Ti", "Ti", "Sb", "Sb", "Ti", "Sb", "Sb", "Sb", "Ti", "Ti", "Ti", "Sb", "Sb", "Sb", "Sb", "Sb", "Sb", "Ti", "Ti", "Ti", "Sb", "Sb", "Sb", "Sb", "Sb", "Sb", "Ti", "Ti", "Ti", "Sb", "Sb", "Sb"], "cartesian_positions_angstrom": [[-2.089, 2.312, -16.5], [-4.531, 7.536, -16.424], [-7.154, 12.752, -16.159], [-3.86, 4.584, -15.963], [2.455, 3.37, -15.896], [-6.563, 9.712, -15.884], [-3.998, 10.995, -15.54], [-10.524, 12.544, -15.273], [-1.309, 5.879, -15.307], [-0.671, 3.169, -14.301], [-2.247, 9.082, -14.258], [-8.655, 10.354, -14.063], [-3.782, 6.759, -13.825], [-6.088, 11.589, -13.661], [1.963, 4.298, -13.281], [-3.012, 4.213, -13.221], [-5.743, 8.742, -13.158], [-9.299, 12.861, -12.732], [-4.014, 11.548, -11.859], [-0.162, 3.759, -11.768], [-11.37, 11.562, -11.668], [-5.827, 13.483, -11.623], [-7.553, 11.485, -11.548], [-3.079, 7.613, -11.492], [-0.676, 7.64, -11.197], [-3.711, 9.652, -10.374], [-0.012, 1.898, -10.276], [-0.09, 5.61, -10.226], [-7.617, 9.507, -10.188], [-7.763, 13.482, -10.114], [-3.848, 5.786, -10.108], [1.882, 5.744, -8.91], [-5.634, 9.584, -8.932], [-9.578, 9.631, -8.808], [-5.782, 5.861, -8.808], [1.843, 1.933, -8.813], [-1.937, 5.671, -8.774], [-1.923, 7.697, -7.522], [-5.758, 11.508, -7.53], [1.923, 3.868, -7.486], [-9.597, 11.544, -7.466], [-1.949, 3.771, -7.448], [-5.755, 7.74, -7.451], [-7.696, 7.706, -6.127], [-7.666, 11.534, -6.126], [-3.875, 3.837, -6.116], [-3.823, 7.696, -6.12], [-11.538, 11.539, -6.122], [-0.006, 3.836, -6.12], [-7.693, 9.616, -4.76], [-7.693, 13.462, -4.76], [-3.846, 5.77, -4.76], [-3.846, 9.616, -4.76], [0.0, 1.923, -4.76], [0.0, 5.77, -4.76], [-5.77, 5.77, -3.4], [-5.77, 9.616, -3.4], [-1.923, 1.923, -3.4], [-1.923, 5.77, -3.4], [-9.616, 9.616, -3.4], [-9.616, 13.462, -3.4], [-5.77, 7.693, -2.04], [-5.77, 11.539, -2.04], [-1.923, 3.846, -2.04], [-1.923, 7.693, -2.04], [-9.616, 11.539, -2.04], [1.923, 3.846, -2.04], [-3.846, 3.846, -0.68], [-3.846, 7.693, -0.68], [-11.539, 11.539, -0.68], [0.0, 3.846, -0.68], [-7.693, 7.693, -0.68], [-7.693, 11.539, -0.68], [-3.846, 5.77, 0.68], [-3.846, 9.616, 0.68], [0.0, 1.923, 0.68], [0.0, 5.77, 0.68], [-7.693, 9.616, 0.68], [-7.693, 13.462, 0.68], [-1.923, 1.923, 2.04], [-1.923, 5.77, 2.04], [-9.616, 9.616, 2.04], [-9.616, 13.462, 2.04], [-5.77, 5.77, 2.04], [-5.77, 9.616, 2.04], [-1.923, 3.846, 3.4], [-1.923, 7.693, 3.4], [-9.616, 11.539, 3.4], [1.923, 3.846, 3.4], [-5.77, 7.693, 3.4], [-5.77, 11.539, 3.4], [-11.539, 11.539, 4.76], [0.0, 3.846, 4.76], [-7.693, 7.693, 4.76], [-7.693, 11.539, 4.76], [-3.846, 3.846, 4.76], [-3.846, 7.693, 4.76], [-0.019, 1.919, 6.124], [-0.019, 5.777, 6.161], [-7.676, 9.617, 6.104], [-7.689, 13.478, 6.111], [-3.804, 5.769, 6.131], [-3.852, 9.605, 6.111], [-1.903, 9.597, 7.425], [-9.598, 9.635, 7.448], [1.916, 1.94, 7.456], [-5.768, 9.591, 7.48], [1.915, 5.784, 7.514], [-1.928, 5.784, 7.595], [-5.753, 11.551, 8.782], [-5.797, 7.624, 8.802], [-9.543, 11.567, 8.803], [1.854, 3.844, 8.847], [-1.924, 7.784, 8.911], [-1.905, 3.813, 8.963], [-7.682, 15.304, 10.031], [-3.866, 11.462, 10.176], [-3.916, 7.808, 10.189], [-7.62, 11.572, 10.196], [-3.843, 3.936, 10.324], [0.003, 3.913, 10.362], [-7.107, 9.56, 11.434], [-0.045, 1.785, 11.375], [-7.202, 13.548, 11.486], [-4.677, 9.62, 11.502], [-3.541, 5.938, 11.52], [-0.778, 6.134, 12.286], [-9.389, 13.108, 12.768], [-1.82, 9.591, 12.968], [-3.856, 11.456, 13.07], [-8.953, 10.328, 13.165], [0.082, 3.615, 13.163], [-6.485, 11.648, 13.651], [2.414, 5.03, 13.56], [-3.065, 7.021, 13.945], [-2.298, 4.393, 14.715], [-4.702, 9.341, 14.887], [-7.298, 14.678, 14.988], [0.173, 5.737, 15.222], [-8.65, 12.16, 15.425], [-6.037, 6.964, 15.429], [-7.962, 9.128, 15.676], [0.854, 2.821, 15.797], [-1.541, 7.966, 15.96], [-1.348, 1.569, 17.055], [-6.375, 11.863, 17.115], [-3.836, 6.741, 17.093], [-3.251, 3.759, 17.617], [-8.428, 14.047, 17.555], [-5.811, 8.954, 17.642], [-0.794, 5.088, 17.918], [-9.775, 11.479, 17.959], [-3.34, 10.273, 18.047], [0.935, 3.208, 19.33], [-8.06, 9.611, 19.362], [-1.622, 8.391, 19.426], [-2.978, 5.824, 19.722], [-0.46, 0.67, 19.655], [-5.579, 10.935, 19.792], [-2.389, 2.879, 20.205], [-7.568, 13.096, 20.279], [-5.02, 8.001, 20.264]]}}, {"contact_face": "(101)", "contact_strains_percent": [2.1, -2.4], "area_angstrom2": 118.4, "formula": "Sb56Si127Ti29", "electron_barrier_eV": 0.49, "hole_barrier_eV": 0.63, "interface_energy_J_per_m2": 1.16, "rough_electron_barriers_at_the_semiconductors_upper_and_lower_faces_from_the_field_in_its_middle_eV": [0.64, 0.35], "k_mesh": [6, 2, 1], "largest_force_eV_per_angstrom": 0.068, "relaxation_settled": true, "thickest_mixed_layer_angstrom": 0.0, "contact_atoms": 85, "contact_atoms_over_3.6_angstrom_from_the_semiconductors": 59, "structure_from_the_learned_potential": {"lattice_angstrom": [[3.846, 3.846, 0.0], [-15.386, 15.386, 0.0], [-2.32, 1.696, 37.765]], "species": ["Sb", "Sb", "Sb", "Sb", "Ti", "Ti", "Ti", "Ti", "Sb", "Sb", "Sb", "Sb", "Sb", "Sb", "Sb", "Sb", "Ti", "Ti", "Ti", "Ti", "Sb", "Sb", "Sb", "Sb", "Si", "Ti", "Si", "Si", "Si", "Si", "Si", "Si", "Si", "Si", "Si", "Si", "Si", "Si", "Si", "Si", "Si", "Si", "Si", "Si", "Si", "Si", "Si", "Si", "Si", "Si", "Si", "Si", "Si", "Si", "Si", "Si", "Si", "Si", "Si", "Si", "Si", "Si", "Si", "Si", "Si", "Si", "Si", "Si", "Si", "Si", "Si", "Si", "Si", "Si", "Si", "Si", "Si", "Si", "Si", "Si", "Si", "Si", "Si", "Si", "Si", "Si", "Si", "Si", "Si", "Si", "Si", "Si", "Si", "Si", "Si", "Si", "Si", "Si", "Si", "Si", "Si", "Si", "Si", "Si", "Si", "Si", "Si", "Si", "Si", "Si", "Si", "Si", "Si", "Si", "Si", "Si", "Si", "Si", "Si", "Si", "Si", "Si", "Si", "Si", "Si", "Si", "Si", "Si", "Si", "Si", "Si", "Si", "Si", "Si", "Si", "Si", "Si", "Si", "Si", "Si", "Si", "Si", "Si", "Si", "Si", "Si", "Si", "Si", "Si", "Si", "Si", "Si", "Sb", "Sb", "Sb", "Ti", "Sb", "Ti", "Ti", "Ti", "Sb", "Sb", "Sb", "Sb", "Sb", "Sb", "Sb", "Sb", "Ti", "Ti", "Ti", "Ti", "Sb", "Sb", "Sb", "Sb", "Sb", "Sb", "Sb", "Sb", "Ti", "Ti", "Ti", "Ti", "Sb", "Sb", "Sb", "Sb", "Sb", "Sb", "Sb", "Sb", "Ti", "Ti", "Ti", "Ti", "Sb", "Sb", "Sb", "Sb", "Sb", "Sb", "Sb", "Sb", "Ti", "Ti", "Ti", "Ti", "Sb", "Sb", "Sb", "Sb"], "cartesian_positions_angstrom": [[-10.804, 15.255, -14.957], [1.627, 4.676, -14.874], [-7.967, 10.46, -14.726], [-5.072, 5.709, -14.51], [0.271, 2.2, -14.532], [-12.163, 12.783, -14.471], [-2.588, 7.066, -14.266], [-5.472, 11.842, -14.256], [-7.612, 13.825, -13.993], [-14.236, 14.816, -13.818], [-4.697, 9.085, -13.651], [-1.86, 4.302, -13.682], [-12.817, 17.309, -12.799], [-9.856, 12.602, -12.707], [-6.982, 7.776, -12.506], [-0.335, 6.813, -12.412], [-11.708, 14.808, -12.258], [0.541, 3.91, -12.248], [-9.188, 9.888, -12.01], [-2.382, 8.92, -11.812], [-0.684, 1.234, -11.956], [-9.108, 15.948, -11.774], [-6.739, 11.301, -11.57], [-3.79, 6.375, -10.759], [-7.603, 13.593, -10.452], [-13.772, 15.406, -10.506], [-11.444, 17.066, -10.31], [-3.968, 10.091, -10.091], [0.058, 5.284, -10.127], [-7.714, 8.693, -10.017], [-11.626, 13.649, -10.049], [0.066, 2.628, -9.928], [-5.768, 5.838, -8.942], [-1.94, 5.747, -8.943], [-5.794, 13.455, -8.922], [-9.523, 13.424, -8.952], [-5.845, 9.527, -8.823], [-13.329, 17.348, -8.801], [-1.922, 2.029, -8.793], [-9.652, 17.274, -8.69], [-1.893, 7.705, -7.596], [-5.836, 11.511, -7.525], [-9.545, 11.525, -7.538], [1.968, 3.91, -7.47], [-5.723, 7.657, -7.438], [-2.016, 3.915, -7.445], [-9.576, 15.294, -7.468], [-13.496, 15.412, -7.429], [-3.868, 11.528, -6.154], [-7.693, 11.544, -6.106], [-3.906, 3.856, -6.105], [-3.787, 7.689, -6.136], [-0.009, 0.012, -6.076], [-0.018, 3.857, -6.148], [-7.635, 15.38, -6.142], [-11.518, 15.373, -6.126], [-7.693, 9.616, -4.76], [-7.693, 13.462, -4.76], [-3.846, 5.77, -4.76], [-3.846, 9.616, -4.76], [0.0, 1.923, -4.76], [0.0, 5.77, -4.76], [-11.539, 13.462, -4.76], [-11.539, 17.309, -4.76], [-1.923, 9.616, -3.4], [-5.77, 9.616, -3.4], [-1.923, 1.923, -3.4], [-1.923, 5.77, -3.4], [-13.462, 13.462, -3.4], [1.923, 1.923, -3.4], [-9.616, 9.616, -3.4], [-9.616, 13.462, -3.4], [-5.77, 7.693, -2.04], [-5.77, 11.539, -2.04], [-1.923, 3.846, -2.04], [-1.923, 7.693, -2.04], [-13.462, 15.386, -2.04], [1.923, 3.846, -2.04], [-9.616, 11.539, -2.04], [-9.616, 15.386, -2.04], [-3.846, 3.846, -0.68], [-3.846, 7.693, -0.68], [0.0, 0.0, -0.68], [0.0, 3.846, -0.68], [-7.693, 15.386, -0.68], [-11.539, 15.386, -0.68], [-7.693, 7.693, -0.68], [-7.693, 11.539, -0.68], [-3.846, 5.77, 0.68], [-3.846, 9.616, 0.68], [0.0, 1.923, 0.68], [0.0, 5.77, 0.68], [-11.539, 13.462, 0.68], [-11.539, 17.309, 0.68], [-7.693, 9.616, 0.68], [-7.693, 13.462, 0.68], [-1.923, 1.923, 2.04], [-1.923, 5.77, 2.04], [-13.462, 13.462, 2.04], [1.923, 1.923, 2.04], [-9.616, 9.616, 2.04], [-9.616, 13.462, 2.04], [-1.923, 9.616, 2.04], [-5.77, 9.616, 2.04], [-1.923, 3.846, 3.4], [-1.923, 7.693, 3.4], [-13.462, 15.386, 3.4], [1.923, 3.846, 3.4], [-9.616, 11.539, 3.4], [-9.616, 15.386, 3.4], [-5.77, 7.693, 3.4], [-5.77, 11.539, 3.4], [0.0, 0.0, 4.76], [0.0, 3.846, 4.76], [-7.693, 15.386, 4.76], [-11.539, 15.386, 4.76], [-7.693, 7.693, 4.76], [-7.693, 11.539, 4.76], [-3.846, 3.846, 4.76], [-3.846, 7.693, 4.76], [-0.013, 1.919, 6.088], [-0.016, 5.765, 6.204], [-11.566, 13.453, 6.064], [-11.53, 17.314, 6.174], [-7.687, 9.614, 6.038], [-7.723, 13.467, 6.141], [-3.824, 5.778, 6.117], [-3.814, 9.614, 6.174], [-9.558, 9.646, 7.397], [-5.835, 9.61, 7.438], [-9.72, 13.445, 7.462], [1.855, 1.926, 7.481], [-1.861, 1.895, 7.524], [-13.385, 13.446, 7.519], [-5.669, 5.799, 7.546], [-1.992, 5.782, 7.6], [-5.787, 11.567, 8.702], [-9.604, 11.515, 8.816], [-9.631, 15.328, 8.864], [-13.428, 15.406, 8.866], [1.888, 3.814, 8.904], [-5.744, 7.773, 8.91], [-1.988, 3.778, 8.95], [-1.904, 7.749, 8.972], [-3.917, 10.937, 9.969], [-7.666, 14.59, 9.99], [-7.667, 12.103, 10.032], [-11.512, 18.624, 10.073], [-0.049, 4.544, 10.111], [-3.826, 8.549, 10.131], [-11.501, 16.047, 10.181], [-0.046, 6.974, 10.286], [-2.78, 6.034, 11.96], [0.295, 1.29, 11.915], [-5.409, 10.975, 12.13], [-1.943, 3.379, 12.107], [-8.398, 15.746, 12.169], [-4.801, 8.014, 12.457], [-10.62, 17.619, 12.351], [-7.579, 12.937, 12.432], [-11.945, 15.174, 12.725], [0.581, 4.73, 12.725], [-2.358, 9.441, 12.814], [-9.019, 10.488, 12.856], [2.393, 2.751, 13.898], [-10.035, 13.3, 13.998], [-0.485, 7.608, 14.003], [-7.185, 8.599, 14.141], [-1.788, 5.096, 14.493], [-14.338, 15.654, 14.49], [-4.624, 9.917, 14.669], [-7.532, 14.709, 14.664], [-1.035, 2.334, 14.898], [-3.894, 7.127, 15.043], [-6.747, 11.952, 15.098], [-9.689, 16.75, 15.018], [-9.022, 10.716, 16.397], [-2.298, 9.737, 16.356], [0.56, 4.933, 16.22], [-11.954, 15.505, 16.274], [-11.16, 12.737, 16.776], [-4.419, 11.777, 16.86], [-1.569, 6.938, 16.761], [1.314, 2.137, 16.667], [-8.654, 14.082, 17.263], [-5.77, 9.282, 17.29], [-2.914, 4.444, 17.144], [-11.571, 18.882, 17.133], [-6.785, 12.301, 18.64], [-3.919, 7.499, 18.616], [-1.043, 2.665, 18.446], [-9.687, 17.09, 18.494], [-11.025, 14.594, 18.946], [-8.129, 9.813, 19.079], [-1.424, 8.86, 18.999], [1.464, 4.02, 18.869], [-10.251, 11.82, 19.486], [-3.544, 10.881, 19.541], [-0.683, 6.053, 19.39], [-13.17, 16.621, 19.344], [-8.667, 14.416, 20.792], [-5.795, 9.625, 20.861], [-2.939, 4.795, 20.684], [3.805, 3.842, 20.668], [-10.795, 16.447, 21.116], [-7.901, 11.649, 21.324], [-5.052, 6.838, 21.329], [1.678, 5.842, 21.11], [-12.132, 13.952, 21.615], [-5.397, 12.994, 21.804], [-2.561, 8.208, 21.703], [0.35, 3.346, 21.523]]}, "structure_relaxed_in_r2scan": {"lattice_angstrom": [[3.846, 3.846, 0.0], [-15.386, 15.386, 0.0], [-2.242, 1.599, 37.675]], "species": ["Sb", "Sb", "Sb", "Sb", "Ti", "Ti", "Ti", "Ti", "Sb", "Sb", "Sb", "Sb", "Sb", "Sb", "Sb", "Sb", "Ti", "Ti", "Ti", "Ti", "Sb", "Sb", "Sb", "Sb", "Si", "Ti", "Si", "Si", "Si", "Si", "Si", "Si", "Si", "Si", "Si", "Si", "Si", "Si", "Si", "Si", "Si", "Si", "Si", "Si", "Si", "Si", "Si", "Si", "Si", "Si", "Si", "Si", "Si", "Si", "Si", "Si", "Si", "Si", "Si", "Si", "Si", "Si", "Si", "Si", "Si", "Si", "Si", "Si", "Si", "Si", "Si", "Si", "Si", "Si", "Si", "Si", "Si", "Si", "Si", "Si", "Si", "Si", "Si", "Si", "Si", "Si", "Si", "Si", "Si", "Si", "Si", "Si", "Si", "Si", "Si", "Si", "Si", "Si", "Si", "Si", "Si", "Si", "Si", "Si", "Si", "Si", "Si", "Si", "Si", "Si", "Si", "Si", "Si", "Si", "Si", "Si", "Si", "Si", "Si", "Si", "Si", "Si", "Si", "Si", "Si", "Si", "Si", "Si", "Si", "Si", "Si", "Si", "Si", "Si", "Si", "Si", "Si", "Si", "Si", "Si", "Si", "Si", "Si", "Si", "Si", "Si", "Si", "Si", "Si", "Si", "Si", "Si", "Sb", "Sb", "Sb", "Ti", "Sb", "Ti", "Ti", "Ti", "Sb", "Sb", "Sb", "Sb", "Sb", "Sb", "Sb", "Sb", "Ti", "Ti", "Ti", "Ti", "Sb", "Sb", "Sb", "Sb", "Sb", "Sb", "Sb", "Sb", "Ti", "Ti", "Ti", "Ti", "Sb", "Sb", "Sb", "Sb", "Sb", "Sb", "Sb", "Sb", "Ti", "Ti", "Ti", "Ti", "Sb", "Sb", "Sb", "Sb", "Sb", "Sb", "Sb", "Sb", "Ti", "Ti", "Ti", "Ti", "Sb", "Sb", "Sb", "Sb"], "cartesian_positions_angstrom": [[-10.858, 15.294, -14.918], [1.583, 4.701, -14.851], [-7.98, 10.504, -14.66], [-5.126, 5.691, -14.516], [0.22, 2.2, -14.497], [-12.198, 12.807, -14.444], [-2.628, 7.034, -14.203], [-5.499, 11.891, -14.185], [-7.674, 13.885, -13.936], [-14.314, 14.82, -13.884], [-4.734, 9.089, -13.662], [-1.88, 4.292, -13.615], [-12.876, 17.31, -12.775], [-9.917, 12.61, -12.634], [-7.011, 7.77, -12.504], [-0.409, 6.868, -12.323], [-11.803, 14.786, -12.249], [0.507, 3.876, -12.214], [-9.233, 9.889, -11.909], [-2.385, 8.961, -11.828], [-0.714, 1.186, -11.929], [-9.214, 16.056, -11.765], [-6.744, 11.31, -11.54], [-3.808, 6.455, -10.724], [-7.625, 13.667, -10.449], [-13.83, 15.333, -10.446], [-11.51, 17.058, -10.31], [-3.972, 10.069, -10.058], [0.057, 5.307, -10.152], [-7.743, 8.659, -9.991], [-11.624, 13.644, -10.044], [0.058, 2.576, -9.947], [-5.763, 5.839, -8.901], [-1.947, 5.743, -8.96], [-5.82, 13.464, -8.913], [-9.527, 13.434, -8.939], [-5.854, 9.511, -8.809], [-13.365, 17.346, -8.776], [-1.925, 2.016, -8.794], [-9.665, 17.238, -8.676], [-1.898, 7.694, -7.601], [-5.827, 11.506, -7.534], [-9.547, 11.53, -7.531], [1.956, 3.912, -7.453], [-5.739, 7.653, -7.411], [-2.026, 3.912, -7.451], [-9.58, 15.28, -7.439], [-13.502, 15.392, -7.424], [-3.879, 11.528, -6.143], [-7.686, 11.545, -6.11], [-3.915, 3.854, -6.104], [-3.791, 7.688, -6.134], [-0.011, 0.01, -6.071], [-0.032, 3.856, -6.148], [-7.636, 15.382, -6.133], [-11.532, 15.37, -6.12], [-7.693, 9.616, -4.76], [-7.693, 13.462, -4.76], [-3.846, 5.77, -4.76], [-3.846, 9.616, -4.76], [0.0, 1.923, -4.76], [0.0, 5.77, -4.76], [-11.539, 13.462, -4.76], [-11.539, 17.309, -4.76], [-1.923, 9.616, -3.4], [-5.77, 9.616, -3.4], [-1.923, 1.923, -3.4], [-1.923, 5.77, -3.4], [-13.462, 13.462, -3.4], [1.923, 1.923, -3.4], [-9.616, 9.616, -3.4], [-9.616, 13.462, -3.4], [-5.77, 7.693, -2.04], [-5.77, 11.539, -2.04], [-1.923, 3.846, -2.04], [-1.923, 7.693, -2.04], [-13.462, 15.386, -2.04], [1.923, 3.846, -2.04], [-9.616, 11.539, -2.04], [-9.616, 15.386, -2.04], [-3.846, 3.846, -0.68], [-3.846, 7.693, -0.68], [0.0, 0.0, -0.68], [0.0, 3.846, -0.68], [-7.693, 15.386, -0.68], [-11.539, 15.386, -0.68], [-7.693, 7.693, -0.68], [-7.693, 11.539, -0.68], [-3.846, 5.77, 0.68], [-3.846, 9.616, 0.68], [0.0, 1.923, 0.68], [0.0, 5.77, 0.68], [-11.539, 13.462, 0.68], [-11.539, 17.309, 0.68], [-7.693, 9.616, 0.68], [-7.693, 13.462, 0.68], [-1.923, 1.923, 2.04], [-1.923, 5.77, 2.04], [-13.462, 13.462, 2.04], [1.923, 1.923, 2.04], [-9.616, 9.616, 2.04], [-9.616, 13.462, 2.04], [-1.923, 9.616, 2.04], [-5.77, 9.616, 2.04], [-1.923, 3.846, 3.4], [-1.923, 7.693, 3.4], [-13.462, 15.386, 3.4], [1.923, 3.846, 3.4], [-9.616, 11.539, 3.4], [-9.616, 15.386, 3.4], [-5.77, 7.693, 3.4], [-5.77, 11.539, 3.4], [0.0, 0.0, 4.76], [0.0, 3.846, 4.76], [-7.693, 15.386, 4.76], [-11.539, 15.386, 4.76], [-7.693, 7.693, 4.76], [-7.693, 11.539, 4.76], [-3.846, 3.846, 4.76], [-3.846, 7.693, 4.76], [-0.016, 1.92, 6.085], [-0.012, 5.764, 6.201], [-11.561, 13.455, 6.058], [-11.537, 17.318, 6.172], [-7.694, 9.615, 6.03], [-7.719, 13.473, 6.142], [-3.819, 5.773, 6.117], [-3.825, 9.616, 6.164], [-9.559, 9.648, 7.396], [-5.847, 9.613, 7.42], [-9.715, 13.454, 7.456], [1.852, 1.925, 7.477], [-1.863, 1.902, 7.528], [-13.387, 13.458, 7.501], [-5.691, 5.799, 7.517], [-1.976, 5.786, 7.597], [-5.777, 11.566, 8.696], [-9.591, 11.529, 8.804], [-9.635, 15.349, 8.846], [-13.416, 15.408, 8.854], [1.882, 3.813, 8.898], [-5.746, 7.765, 8.866], [-1.973, 3.789, 8.955], [-1.919, 7.753, 8.948], [-3.9, 10.907, 9.943], [-7.663, 14.593, 9.935], [-7.658, 12.133, 10.01], [-11.51, 18.636, 10.06], [-0.039, 4.607, 10.109], [-3.862, 8.511, 10.108], [-11.5, 16.089, 10.163], [-0.046, 7.02, 10.267], [-2.761, 6.039, 11.892], [0.352, 1.303, 11.901], [-5.378, 10.919, 12.102], [-1.903, 3.447, 12.076], [-8.418, 15.654, 12.153], [-4.673, 8.026, 12.513], [-10.523, 17.623, 12.339], [-7.566, 12.955, 12.409], [-11.915, 15.191, 12.76], [0.603, 4.793, 12.718], [-2.321, 9.482, 12.896], [-9.009, 10.481, 12.856], [2.434, 2.782, 13.891], [-10.01, 13.328, 14.057], [-0.445, 7.645, 14.086], [-7.156, 8.595, 14.163], [-1.74, 5.126, 14.496], [-14.298, 15.663, 14.494], [-4.589, 9.947, 14.723], [-7.478, 14.714, 14.675], [-0.989, 2.341, 14.88], [-3.836, 7.15, 15.094], [-6.717, 11.944, 15.091], [-9.632, 16.732, 15.011], [-8.978, 10.703, 16.394], [-2.26, 9.733, 16.378], [0.598, 4.938, 16.224], [-11.909, 15.479, 16.265], [-11.119, 12.72, 16.809], [-4.397, 11.775, 16.878], [-1.53, 6.934, 16.781], [1.359, 2.133, 16.664], [-8.612, 14.071, 17.264], [-5.746, 9.274, 17.302], [-2.874, 4.44, 17.158], [-11.521, 18.873, 17.115], [-6.753, 12.281, 18.634], [-3.898, 7.473, 18.618], [-1.0, 2.645, 18.414], [-9.652, 17.077, 18.48], [-10.977, 14.571, 18.943], [-8.086, 9.781, 19.077], [-1.383, 8.82, 18.991], [1.506, 3.995, 18.846], [-10.213, 11.782, 19.473], [-3.508, 10.84, 19.531], [-0.645, 6.016, 19.368], [-13.129, 16.588, 19.314], [-8.619, 14.376, 20.771], [-5.752, 9.577, 20.858], [-2.898, 4.767, 20.673], [3.856, 3.804, 20.625], [-10.757, 16.407, 21.091], [-7.867, 11.607, 21.302], [-5.011, 6.763, 21.307], [1.714, 5.795, 21.061], [-12.074, 13.909, 21.59], [-5.351, 12.934, 21.748], [-2.518, 8.133, 21.677], [0.392, 3.32, 21.481]]}}, {"contact_face": "(101)", "contact_strains_percent": [5.1, -5.1], "area_angstrom2": 88.8, "formula": "Sb34Si120Ti19", "electron_barrier_eV": 0.48, "hole_barrier_eV": 0.64, "interface_energy_J_per_m2": 1.04, "k_mesh": [4, 4, 1], "largest_force_eV_per_angstrom": 0.064, "relaxation_settled": true, "thickest_mixed_layer_angstrom": 0.0, "contact_atoms": 53, "contact_atoms_over_3.6_angstrom_from_the_semiconductors": 35, "structure_from_the_learned_potential": {"lattice_angstrom": [[3.846, 7.693, 0.0], [-7.693, 7.693, 0.0], [-0.676, -0.281, 40.806]], "species": ["Sb", "Sb", "Sb", "Ti", "Ti", "Ti", "Sb", "Sb", "Sb", "Sb", "Sb", "Ti", "Sb", "Ti", "Ti", "Sb", "Sb", "Si", "Si", "Si", "Si", "Si", "Si", "Si", "Si", "Si", "Si", "Si", "Si", "Si", "Si", "Si", "Si", "Si", "Si", "Si", "Si", "Si", "Si", "Si", "Si", "Si", "Si", "Si", "Si", "Si", "Si", "Si", "Si", "Si", "Si", "Si", "Si", "Si", "Si", "Si", "Si", "Si", "Si", "Si", "Si", "Si", "Si", "Si", "Si", "Si", "Si", "Si", "Si", "Si", "Si", "Si", "Si", "Si", "Si", "Si", "Si", "Si", "Si", "Si", "Si", "Si", "Si", "Si", "Si", "Si", "Si", "Si", "Si", "Si", "Si", "Si", "Si", "Si", "Si", "Si", "Si", "Si", "Si", "Si", "Si", "Si", "Si", "Si", "Si", "Si", "Si", "Si", "Si", "Si", "Si", "Si", "Si", "Si", "Si", "Si", "Si", "Si", "Si", "Si", "Si", "Si", "Si", "Si", "Si", "Si", "Si", "Si", "Si", "Si", "Si", "Si", "Si", "Si", "Si", "Si", "Si", "Ti", "Sb", "Sb", "Ti", "Sb", "Ti", "Ti", "Sb", "Sb", "Sb", "Sb", "Sb", "Ti", "Ti", "Ti", "Sb", "Sb", "Sb", "Sb", "Sb", "Sb", "Ti", "Ti", "Ti", "Sb", "Sb", "Sb", "Sb", "Sb", "Sb", "Ti", "Ti", "Ti", "Sb", "Sb", "Sb"], "cartesian_positions_angstrom": [[-4.55, 6.119, -17.599], [0.532, 8.648, -17.539], [-5.81, 11.21, -17.395], [-2.929, 11.915, -17.258], [-1.664, 6.709, -17.167], [-0.333, 1.542, -16.974], [-1.76, 3.937, -16.793], [-3.125, 9.147, -16.504], [-4.352, 14.172, -16.402], [0.627, 5.892, -15.422], [-1.209, 10.984, -15.164], [-5.673, 5.922, -15.038], [-5.681, 8.726, -15.005], [-0.748, 8.254, -14.956], [0.397, 3.254, -14.735], [-2.758, 6.043, -14.54], [2.001, 9.096, -14.39], [-1.878, 3.878, -13.129], [1.972, 4.532, -13.032], [-2.024, 7.961, -12.846], [-1.895, 12.18, -12.827], [-5.793, 7.136, -12.772], [1.962, 7.029, -12.731], [0.044, 3.921, -11.707], [-3.87, 11.646, -11.635], [-3.774, 3.891, -11.637], [-0.03, 7.628, -11.584], [-3.891, 7.714, -11.49], [-3.844, 15.299, -11.465], [0.008, 1.968, -10.305], [0.008, 9.624, -10.295], [-3.891, 9.701, -10.249], [-0.039, 5.746, -10.19], [-3.777, 5.76, -10.173], [-3.818, 13.423, -10.089], [-1.917, 1.939, -8.91], [-1.926, 9.637, -8.908], [-5.796, 9.657, -8.871], [1.899, 5.758, -8.826], [-5.712, 5.75, -8.806], [-1.906, 5.759, -8.787], [1.924, 7.712, -7.51], [-5.759, 7.714, -7.501], [-1.916, 7.722, -7.497], [-1.909, 11.519, -7.474], [-1.924, 3.822, -7.474], [1.903, 3.848, -7.462], [3.85, 7.697, -6.137], [-0.01, 3.839, -6.107], [0.006, 7.706, -6.131], [0.004, 11.527, -6.112], [-3.84, 7.704, -6.13], [-3.846, 11.534, -6.124], [0.0, 1.923, -4.76], [0.0, 5.77, -4.76], [0.0, 9.616, -4.76], [-3.846, 5.77, -4.76], [-3.846, 9.616, -4.76], [-3.846, 13.462, -4.76], [-1.923, 13.462, -3.4], [-5.77, 9.616, -3.4], [1.923, 5.77, -3.4], [1.923, 9.616, -3.4], [-1.923, 5.77, -3.4], [-1.923, 9.616, -3.4], [-5.77, 7.693, -2.04], [-5.77, 11.539, -2.04], [1.923, 7.693, -2.04], [-1.923, 3.846, -2.04], [-1.923, 7.693, -2.04], [-1.923, 11.539, -2.04], [0.0, 11.539, -0.68], [-3.846, 7.693, -0.68], [-3.846, 11.539, -0.68], [3.846, 7.693, -0.68], [0.0, 3.846, -0.68], [0.0, 7.693, -0.68], [-3.846, 5.77, 0.68], [-3.846, 9.616, 0.68], [-3.846, 13.462, 0.68], [0.0, 1.923, 0.68], [0.0, 5.77, 0.68], [0.0, 9.616, 0.68], [1.923, 9.616, 2.04], [-1.923, 5.77, 2.04], [-1.923, 9.616, 2.04], [-1.923, 13.462, 2.04], [-5.77, 9.616, 2.04], [1.923, 5.77, 2.04], [-1.923, 3.846, 3.4], [-1.923, 7.693, 3.4], [-1.923, 11.539, 3.4], [-5.77, 7.693, 3.4], [-5.77, 11.539, 3.4], [1.923, 7.693, 3.4], [3.846, 7.693, 4.76], [0.0, 3.846, 4.76], [0.0, 7.693, 4.76], [0.0, 11.539, 4.76], [-3.846, 7.693, 4.76], [-3.846, 11.539, 4.76], [0.015, 1.927, 6.1], [0.002, 5.771, 6.132], [0.012, 9.616, 6.126], [-3.858, 5.763, 6.132], [-3.851, 9.624, 6.114], [-3.867, 13.451, 6.13], [-1.932, 9.64, 7.465], [1.964, 9.59, 7.465], [-5.774, 9.635, 7.475], [-1.949, 13.448, 7.49], [-1.924, 5.766, 7.488], [1.913, 5.749, 7.524], [-5.812, 7.705, 8.801], [-1.974, 7.725, 8.809], [-1.869, 3.808, 8.82], [1.974, 7.692, 8.866], [-1.941, 11.528, 8.881], [1.908, 3.819, 8.912], [-0.022, 7.746, 10.106], [-3.928, 7.726, 10.15], [-3.785, 3.813, 10.143], [-7.635, 7.671, 10.282], [-3.864, 11.515, 10.291], [-0.02, 3.783, 10.302], [-3.747, 5.767, 11.423], [0.043, 5.846, 11.44], [0.005, 9.614, 11.568], [-3.972, 9.565, 11.628], [-3.737, 13.435, 11.673], [-0.111, 1.845, 11.753], [-1.852, 6.375, 12.694], [1.908, 6.373, 12.752], [-1.982, 8.985, 12.783], [-1.629, 12.893, 12.86], [1.766, 8.867, 13.052], [-5.86, 9.491, 13.15], [-0.219, 10.461, 14.098], [1.787, 4.306, 14.368], [-4.908, 7.266, 14.474], [-0.459, 2.475, 14.688], [-2.062, 4.73, 14.862], [-3.111, 12.782, 14.9], [-1.954, 7.575, 14.967], [-2.95, 10.064, 15.273], [3.22, 7.5, 15.366], [0.516, 6.919, 16.396], [-0.82, 11.942, 16.524], [-5.969, 9.466, 16.708], [0.278, 4.163, 16.898], [-6.056, 6.694, 17.091], [-0.953, 9.19, 17.149], [-1.935, 2.188, 17.302], [-3.16, 7.265, 17.522], [-4.396, 12.464, 17.51], [-3.118, 10.216, 18.803], [-1.837, 5.067, 18.749], [3.25, 7.712, 18.77], [1.096, 5.763, 19.202], [-5.309, 8.314, 19.303], [-0.186, 10.88, 19.27], [0.915, 3.014, 19.674], [-1.649, 13.257, 19.717], [-0.337, 8.114, 19.761], [-4.228, 12.696, 20.974], [-2.911, 7.572, 21.042], [-1.637, 2.412, 21.064], [2.041, 7.356, 21.545], [-4.383, 9.93, 21.472], [-3.082, 4.812, 21.426], [-0.104, 5.415, 21.979], [-6.566, 8.052, 21.988], [-1.431, 10.595, 21.962]]}, "structure_relaxed_in_r2scan": {"lattice_angstrom": [[3.846, 7.693, 0.0], [-7.693, 7.693, 0.0], [-0.648, -0.271, 40.781]], "species": ["Sb", "Sb", "Sb", "Ti", "Ti", "Ti", "Sb", "Sb", "Sb", "Sb", "Sb", "Ti", "Sb", "Ti", "Ti", "Sb", "Sb", "Si", "Si", "Si", "Si", "Si", "Si", "Si", "Si", "Si", "Si", "Si", "Si", "Si", "Si", "Si", "Si", "Si", "Si", "Si", "Si", "Si", "Si", "Si", "Si", "Si", "Si", "Si", "Si", "Si", "Si", "Si", "Si", "Si", "Si", "Si", "Si", "Si", "Si", "Si", "Si", "Si", "Si", "Si", "Si", "Si", "Si", "Si", "Si", "Si", "Si", "Si", "Si", "Si", "Si", "Si", "Si", "Si", "Si", "Si", "Si", "Si", "Si", "Si", "Si", "Si", "Si", "Si", "Si", "Si", "Si", "Si", "Si", "Si", "Si", "Si", "Si", "Si", "Si", "Si", "Si", "Si", "Si", "Si", "Si", "Si", "Si", "Si", "Si", "Si", "Si", "Si", "Si", "Si", "Si", "Si", "Si", "Si", "Si", "Si", "Si", "Si", "Si", "Si", "Si", "Si", "Si", "Si", "Si", "Si", "Si", "Si", "Si", "Si", "Si", "Si", "Si", "Si", "Si", "Si", "Si", "Ti", "Sb", "Sb", "Ti", "Sb", "Ti", "Ti", "Sb", "Sb", "Sb", "Sb", "Sb", "Ti", "Ti", "Ti", "Sb", "Sb", "Sb", "Sb", "Sb", "Sb", "Ti", "Ti", "Ti", "Sb", "Sb", "Sb", "Sb", "Sb", "Sb", "Ti", "Ti", "Ti", "Sb", "Sb", "Sb"], "cartesian_positions_angstrom": [[-4.594, 6.086, -17.603], [0.486, 8.638, -17.565], [-5.849, 11.206, -17.392], [-2.969, 11.859, -17.18], [-1.714, 6.677, -17.134], [-0.442, 1.54, -17.024], [-1.76, 3.937, -16.774], [-3.153, 9.113, -16.556], [-4.337, 14.205, -16.373], [0.621, 5.896, -15.416], [-1.17, 10.951, -15.159], [-5.626, 5.875, -14.993], [-5.775, 8.686, -15.033], [-0.721, 8.247, -14.918], [0.379, 3.25, -14.782], [-2.762, 6.06, -14.466], [2.004, 9.098, -14.398], [-1.872, 3.909, -13.1], [1.977, 4.508, -13.039], [-2.034, 8.039, -12.819], [-1.867, 12.143, -12.801], [-5.821, 7.126, -12.757], [1.956, 7.022, -12.727], [0.058, 3.933, -11.686], [-3.866, 11.639, -11.633], [-3.758, 3.872, -11.61], [-0.028, 7.641, -11.583], [-3.913, 7.722, -11.498], [-3.854, 15.282, -11.446], [0.008, 1.966, -10.305], [0.015, 9.614, -10.269], [-3.896, 9.698, -10.242], [-0.048, 5.76, -10.18], [-3.778, 5.764, -10.174], [-3.816, 13.412, -10.075], [-1.908, 1.942, -8.899], [-1.929, 9.635, -8.906], [-5.8, 9.657, -8.867], [1.896, 5.758, -8.822], [-5.713, 5.743, -8.803], [-1.91, 5.768, -8.777], [1.928, 7.713, -7.508], [-5.756, 7.71, -7.504], [-1.918, 7.729, -7.49], [-1.906, 11.515, -7.471], [-1.926, 3.825, -7.47], [1.897, 3.849, -7.46], [3.853, 7.695, -6.137], [-0.012, 3.841, -6.104], [0.009, 7.707, -6.131], [0.004, 11.526, -6.109], [-3.843, 7.706, -6.127], [-3.848, 11.535, -6.125], [0.0, 1.923, -4.76], [0.0, 5.77, -4.76], [0.0, 9.616, -4.76], [-3.846, 5.77, -4.76], [-3.846, 9.616, -4.76], [-3.846, 13.462, -4.76], [-1.923, 13.462, -3.4], [-5.77, 9.616, -3.4], [1.923, 5.77, -3.4], [1.923, 9.616, -3.4], [-1.923, 5.77, -3.4], [-1.923, 9.616, -3.4], [-5.77, 7.693, -2.04], [-5.77, 11.539, -2.04], [1.923, 7.693, -2.04], [-1.923, 3.846, -2.04], [-1.923, 7.693, -2.04], [-1.923, 11.539, -2.04], [0.0, 11.539, -0.68], [-3.846, 7.693, -0.68], [-3.846, 11.539, -0.68], [3.846, 7.693, -0.68], [0.0, 3.846, -0.68], [0.0, 7.693, -0.68], [-3.846, 5.77, 0.68], [-3.846, 9.616, 0.68], [-3.846, 13.462, 0.68], [0.0, 1.923, 0.68], [0.0, 5.77, 0.68], [0.0, 9.616, 0.68], [1.923, 9.616, 2.04], [-1.923, 5.77, 2.04], [-1.923, 9.616, 2.04], [-1.923, 13.462, 2.04], [-5.77, 9.616, 2.04], [1.923, 5.77, 2.04], [-1.923, 3.846, 3.4], [-1.923, 7.693, 3.4], [-1.923, 11.539, 3.4], [-5.77, 7.693, 3.4], [-5.77, 11.539, 3.4], [1.923, 7.693, 3.4], [3.846, 7.693, 4.76], [0.0, 3.846, 4.76], [0.0, 7.693, 4.76], [0.0, 11.539, 4.76], [-3.846, 7.693, 4.76], [-3.846, 11.539, 4.76], [0.019, 1.929, 6.099], [-0.001, 5.77, 6.136], [0.008, 9.617, 6.124], [-3.854, 5.761, 6.132], [-3.85, 9.628, 6.109], [-3.857, 13.449, 6.131], [-1.934, 9.639, 7.464], [1.961, 9.601, 7.452], [-5.768, 9.638, 7.471], [-1.938, 13.442, 7.497], [-1.928, 5.766, 7.498], [1.92, 5.744, 7.515], [-5.792, 7.711, 8.795], [-1.973, 7.729, 8.81], [-1.879, 3.804, 8.83], [1.972, 7.7, 8.827], [-1.931, 11.523, 8.887], [1.908, 3.817, 8.909], [-0.009, 7.75, 10.072], [-3.915, 7.722, 10.171], [-3.788, 3.794, 10.174], [-7.645, 7.688, 10.226], [-3.858, 11.515, 10.281], [-0.024, 3.788, 10.302], [-3.774, 5.75, 11.448], [0.009, 5.866, 11.417], [0.014, 9.578, 11.592], [-3.924, 9.58, 11.649], [-3.774, 13.468, 11.608], [-0.082, 1.838, 11.728], [-1.88, 6.402, 12.676], [1.898, 6.363, 12.702], [-1.929, 8.96, 12.807], [-1.744, 12.96, 12.814], [1.808, 8.824, 13.031], [-5.836, 9.485, 13.13], [-0.069, 10.087, 14.449], [1.786, 4.343, 14.384], [-4.931, 7.273, 14.42], [-0.399, 2.483, 14.725], [-1.962, 4.732, 14.883], [-3.14, 12.802, 14.9], [-2.001, 7.596, 14.981], [-3.086, 10.092, 15.371], [3.236, 7.508, 15.348], [0.503, 6.941, 16.319], [-0.841, 11.958, 16.503], [-5.913, 9.507, 16.7], [0.343, 4.192, 16.939], [-6.056, 6.724, 17.073], [-0.977, 9.218, 17.116], [-1.985, 2.221, 17.211], [-3.185, 7.278, 17.551], [-4.421, 12.5, 17.55], [-3.119, 10.261, 18.823], [-1.821, 5.097, 18.76], [3.256, 7.743, 18.76], [1.099, 5.793, 19.228], [-5.314, 8.319, 19.304], [-0.189, 10.914, 19.263], [0.912, 3.032, 19.68], [-1.66, 13.265, 19.709], [-0.327, 8.144, 19.729], [-4.241, 12.701, 21.0], [-2.92, 7.581, 21.019], [-1.662, 2.422, 21.017], [2.017, 7.37, 21.488], [-4.398, 9.937, 21.452], [-3.104, 4.826, 21.417], [-0.133, 5.424, 21.942], [-6.584, 8.051, 21.965], [-1.469, 10.582, 21.928]]}}], "notes_on_the_results": {"notes": ["the search could add or remove atoms at the chemical potentials given, as if from a reservoir, and the interface energy includes what that gained; had the two crystals been their only source, with pure elements left over, the same cells would give 1.21 J/m², or less if those elements reacted in turn"]}, "run_times": ["structure search with the learned potential PET-MAD, 4 runs (144 to 212 atoms): 547 to 1,006 s each on 16 vCPUs (AMD EPYC).", "r²SCAN relaxation in our DFT code, 2 runs (162 to 173 atoms): 239 to 282 s each on 16 vCPUs (AMD EPYC, Intel Xeon).", "r²SCAN single point in our DFT code (162 atoms): 1,078 s on 16 vCPUs (AMD EPYC).", "r²SCAN relaxation in our DFT code (212 atoms): 408 s on 60 vCPUs (AMD EPYC).", "r²SCAN single point in our DFT code (212 atoms): 701 s on 60 vCPUs (Intel Xeon).", "r²SCAN single point in our DFT code (173 atoms): 268 s on 16 vCPUs (AMD EPYC)."]}